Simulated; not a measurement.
{"formula": "Li2Ni2PdO6", "space_group": "C2/m", "property": "magnetic ground state among collinear orders", "method": {"name": "r²SCAN+U (U = 2.4 eV on Ni)", "program": "dft", "known_error": "On oxides and halides with a U in our tests, it told rightly whether a magnet has a net moment or is an antiferromagnet in 158 of 184, missed measured ordered moments by 0.3 μB on average, and gave an order to 10 of 11 that really have none. Its competing phases and elements may have used any of our builds. Put on one zero, their energies agreed within 0.13 meV per atom in nine of ten, but about one magnetic run in fifty ended in another state."}, "notes": ["The moments are spins alone, and a site's is that within a sphere whose radius is about 0.4 of its atom's shortest bond.", "A label such as O1 counts that element's sites, in the structure's order.", "In our tests on oxides, the gap in r²SCAN with a U missed measured ones by 0.5 eV on average, and was about as often too wide as too narrow."], "caution": "Some of these results are doubtful; see the notes after them.", "structure": {"cell": {"a": 5.171, "b": 8.571, "c": 5.127, "beta": 110.41}, "sites": [["Li", "4g", 0, 0.1809, 0], ["Ni", "4h", 0, 0.3364, 0.5], ["Pd", "2c", 0, 0, 0.5], ["O", "4i", 0.2645, 0, 0.2946], ["O", "8j", 0.2179, 0.1783, 0.7212]], "relaxed_in": "r²SCAN+U (U = 2.4 eV on Ni)", "starting_structure": "a calculated one from the Alexandria database"}, "values": {"magnetic_order": "antiferromagnetic", "kind_of_order_is_decided_in_this_method": true, "net_moment_μB_per_formula_unit": 0.0, "site_moments_μB": {"Ni": [0.98, -0.98], "Pd": [0.04, -0.04], "O1": [0.06, -0.06], "O2": [0.13, -0.13]}, "list_of_orders": [{"order": "the ground state's order (spins opposed in none of the Ni–Ni pairs at 2.80 Å, all at 2.98 Å, all at 5.10 Å and none at 5.13 Å)", "energy_meV_per_magnetic_atom": -4.9}, {"order": "spins opposed in all of the Ni–Ni pairs at 2.80 Å, all at 2.98 Å, none at 5.10 Å and all at 5.13 Å", "energy_meV_per_magnetic_atom": -4.6}, {"order": "spins opposed in all of the Ni–Ni pairs at 2.80 Å, all at 2.98 Å, all at 5.10 Å and none at 5.13 Å", "energy_meV_per_magnetic_atom": -4.5}, {"order": "spins opposed in none of the Ni–Ni pairs at 2.80 Å, all at 2.98 Å, none at 5.10 Å and all at 5.13 Å", "energy_meV_per_magnetic_atom": -4.5}, {"order": "parallel spins", "energy_meV_per_magnetic_atom": 0}]}, "ground_state": {"method": "r²SCAN+U", "program": "dft", "energy_above_hull_meV_per_atom": 39}, "notes_on_the_results": {"notes": ["By their coarse meshes of k-points, the list's energies can be several meV off.", "Spins are parallel out to 2.80 Å, and opposed in all of the Ni–Ni pairs at 2.98 Å. The spins form alternating (100) layers, 2.4 Å apart.", "This is the lowest state found from 13 collinear starts. The list's distances and energies, per Ni, are from rougher runs with fewer k-points, on the structure relaxed from parallel spins. With the two compared states relaxed and with the full k-points, this state lies 5.0 meV per Ni below parallel spins. The list leaves out further states, from −3.1 up.", "The electrons with a U may settle in several states, and this is the lowest that a search found in this cell."]}}